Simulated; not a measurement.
{"formula": "C3H5N3O5Sr", "space_group": "Ima2", "property": "electric field gradients and quadrupole couplings", "method": {"name": "r²SCAN+rVV10", "program": "dft", "known_error": "In our tests on 74 crystals, 83 quadrupole couplings of various elements lay typically 10% from the measured ones, and within 25% four times in five, though small ones can be far off."}, "notes": ["The gradients are for atoms at rest. Vzz is the tensor's principal value of largest size. A coupling is the size of eQVzz/h, for the isotope's tabulated quadrupole moment Q (Stone, IAEA, INDC(NDS)-0833, 2021). A site's number counts its element's sites in the structure's order.", "Our tests had no ²H, and no ¹⁴N in a molecule. Where water or a CH₃, NH₃ or NH₄ group turns, a measured coupling is an average, and can be far smaller.", "The remaining notes are on the crystal's structure and ground state.", "The gap in r²SCAN+rVV10 is typically 20 to 30% too narrow, by our tests."], "caution": "Some of these results are doubtful; see the notes after them.", "structure": {"cell": {"a": 14.45, "b": 6.94, "c": 6.115}, "sites": [["Sr", "4a", 0, 0, -0.0001], ["C", "4b", 0.25, 0.0311, 0.1386], ["C", "8c", 0.1669, 0.1828, 0.6345], ["O", "4b", 0.25, 0.6505, 0.6593], ["O", "8c", 0.0746, 0.6942, 0.8454], ["O", "8c", 0.0924, 0.0891, 0.6404], ["N", "4b", 0.25, 0.0852, 0.6352], ["N", "8c", 0.1673, 0.1251, 0.1301], ["H", "4b", 0.25, 0.5617, 0.1407], ["H", "8c", 0.0794, 0.5934, 0.9587], ["H", "8c", 0.137, 0.6981, 0.7811]], "relaxed_in": "r²SCAN+rVV10", "starting_structure": "a calculated one from the Open Quantum Materials Database"}, "values": {"sites": {"Sr": {"Vzz_1e21_V_per_m2": -3.71, "asymmetry": 0.7, "isotope": "87Sr", "quadrupole_coupling_size_MHz": 27.4, "highest_NQR_line_MHz": 4.37}, "C1": {"Vzz_1e21_V_per_m2": 3.09, "asymmetry": 0.09}, "C2": {"Vzz_1e21_V_per_m2": 2.83, "asymmetry": 0.71}, "O1": {"Vzz_1e21_V_per_m2": -12.2, "asymmetry": 0.84, "isotope": "17O", "quadrupole_coupling_size_MHz": 7.53, "highest_NQR_line_MHz": 2.05}, "O2": {"Vzz_1e21_V_per_m2": -12.3, "asymmetry": 0.87, "isotope": "17O", "quadrupole_coupling_size_MHz": 7.64, "highest_NQR_line_MHz": 2.07}, "O3": {"Vzz_1e21_V_per_m2": -12.6, "asymmetry": 0.84, "isotope": "17O", "quadrupole_coupling_size_MHz": 7.82, "highest_NQR_line_MHz": 2.12}, "N1": {"Vzz_1e21_V_per_m2": -6.88, "asymmetry": 0.12, "Vzz_axis": "along c", "isotope": "14N", "quadrupole_coupling_size_MHz": 3.4, "highest_NQR_line_MHz": 2.66}, "N2": {"Vzz_1e21_V_per_m2": 5.74, "asymmetry": 0.95, "Vzz_axis": "at 30° to its shortest bond (to C)", "isotope": "14N", "quadrupole_coupling_size_MHz": 2.84, "highest_NQR_line_MHz": 2.8}, "H1": {"Vzz_1e21_V_per_m2": 3.18, "asymmetry": 0.17, "isotope": "2H", "quadrupole_coupling_size_MHz": 0.22, "highest_NQR_line_MHz": 0.174}, "H2": {"Vzz_1e21_V_per_m2": 3.16, "asymmetry": 0.12, "isotope": "2H", "quadrupole_coupling_size_MHz": 0.218, "highest_NQR_line_MHz": 0.17}, "H3": {"Vzz_1e21_V_per_m2": 3.3, "asymmetry": 0.11, "isotope": "2H", "quadrupole_coupling_size_MHz": 0.228, "highest_NQR_line_MHz": 0.178}}}, "ground_state": {"method": "r²SCAN+rVV10", "program": "dft", "energy_above_hull_meV_per_atom": 31, "magnetic_order": "none"}, "notes_on_the_results": {"notes": ["By Löwdin's projections, N1's p orbital along the axis of Vzz holds 1.59 electrons, and the two across it 1.25 each on average; N2's p orbital along the axis of Vzz holds 1.12 electrons, and the two across it 1.47 each on average. These counts move charge from anions to cations, so they compare only between sites with like neighbours, and to about 0.03 electron. In our tests such counts followed large changes of a gradient, but not always those of about 10%.", "Where the asymmetry is near 1, Vzz's sign and axis say little."]}, "run_times": {"this_property": ["r²SCAN+rVV10 single point with electric field gradients (34 atoms, 128 k-points): 9 s on 16 vCPUs (AMD EPYC).", "r²SCAN+rVV10 single point (34 atoms, 128 k-points): 12 s on 16 vCPUs (AMD EPYC).", "Together these used 5.6 vCPU-minutes."]}}